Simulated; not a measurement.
{"formula": "SiC", "crystal": "4H-SiC", "space_group": "P6_3mc", "property": "how much a point defect lowers the lattice thermal conductivity", "of": {"defect": "Co on Si's site", "site": "2b (0.3333, 0.6667, 0.25)", "charge": 1, "unpaired_electrons": 0, "guest's_distance_from_that_site_in_r²SCAN_Å": 0.02, "masses_amu": {"Co": 58.9, "Si": 28.1}, "1e20_per_cm3_as_percent_of_the_atoms": 0.1}, "series": ["Defects on Si's site in 4H-SiC, at a charge of +1, as scatterers of heat", "Co on Si's site in 4H-SiC, at each charge, as a scatterer of heat", "Co on Si's site in different crystals, at a charge of +1, as a scatterer of heat"], "method": {"programs": "VASP 6.6.1 for the forces, phono3py 4.13 for three-phonon scattering and the Boltzmann equation, FourPhonon 1.3 for four-phonon scattering, and our own scripts for the sum over the three lowest branches, isotope scattering (by Tamura's formula), relaxations, force constants and T-matrix", "steps": ["The defect's spin and starting structure were taken from a separate search of ours in VASP, among several structures. By that search's energies in r²SCAN, set against HSE06's band edges, this is its stable charge for Fermi levels from 0 to 1.31 eV above the valence-band top, in a gap of 3.14 eV.", "It was relaxed in r²SCAN in supercells of 72 and 256 sites, and from r²SCAN's structure in HSE06 and in PBEsol in 72, each at that method's own lattice constants, in a uniform background charge. Since one k-point can distort a defect in the small supercell, r²SCAN relaxed it there with 3 symmetric ones, and the force that one alone then leaves was taken out of the other two methods' relaxations. Its distances and stretching constants are given for the large supercell in r²SCAN, and for the small one in the other two.", "In each of those, force constants were calculated for the guest and its first neighbours, and for any far-moved or spin-bearing atoms and their neighbours, by moves of ±0.02 Å, with symmetry used for equivalent atoms. In r²SCAN's small supercell that was done for the nearest 17 atoms, out to about the second neighbours, and every method takes the outer ones' part from there. HSE06 and PBEsol take the change from the small supercell to the large one from r²SCAN. Further out, to about 8 Å, the change in the force constants comes from the defect's strain and the pure crystal's third-order constants.", "Each phonon's rate of scattering is the T-matrix's, which holds to all orders for one defect in an endless crystal (after Mingo and others, 2010). It's averaged over the defect's orientations, multiplied by the concentration, and added to the phonon's other rates. A rate that is given for a frequency is a weighted mean over the phonons within about 12% of it, each scaled to it as the fourth power (or within about 20% and as the square, for the pure crystal's). So near a sharp resonance it can be far from the rate at that very frequency. Mass and bonds interfere, so their separate parts don't add up to the whole. A resonance here is a frequency at which one scattering channel's phase shift rises through an odd multiple of π/2, where that channel scatters as strongly as it can. It may be sharp or very broad, and is counted only if the shift goes on by at least 0.1π before it falls back. The shifts are found with the crystal's spectrum smoothed over about 0.2% of its highest frequency, so a resonance that needs a sharper feature of that spectrum, such as a flat band's edge, isn't counted. In 200 tests on coarser grids of frequencies and wavevectors, 96% gave the same result within 3%. In the others the lowest resonance moved by up to 60%, or was found on only one grid.", "The pure crystal was relaxed in each method, at 0 K and with no thermal expansion. HSE06's was relaxed in r²SCAN with the hybrid's change in the forces and stress added, as found in a supercell of 72 atoms.", "Its harmonic force constants come from moving each atom by ±0.02 Å, in r²SCAN in a supercell of 256 atoms. HSE06's and PBEsol's are those, plus the method's own difference from r²SCAN in 72 atoms. Each supercell has one k-point, away from Γ, and a cutoff of 420 eV. The dipoles' long-range part has VASP's Born charges in PBEsol, and the electronic permittivity in r²SCAN from our DFT code. It's multiplied by 1.02 in HSE06 and 0.92 in PBEsol, as fitted to their distant force constants.", "Its third- and fourth-order constants were fitted to the forces in small, randomly shaken supercells, in r²SCAN and in PBEsol. HSE06 has no fit of its own. It takes r²SCAN's, with the third order multiplied by 1.03, the ratio of the two methods' cubic forces in one shaken supercell.", "The conductivity is the lattice's alone, with three-phonon, four-phonon and natural isotope scattering, and is a mean over directions unless one is named. Relaxation times were summed over a mesh of 3,703 wavevectors, except in the three lowest branches, which our own script summed over 6,000 distinct ones that crowd towards Γ. There the three- and four-phonon rates are interpolated, with the three-phonon ones near Γ calculated on meshes two and four times as fine. For longer waves than were calculated, both are taken to fall as the square of the frequency. What the full solution of the Boltzmann equation adds to the relaxation times' result was taken from a mesh of 1,125 wavevectors, and the tunnelling between branches was added."], "known_error": "This method missed our pass mark against measurements at 300 K. For 11 impurities that give few free carriers, r²SCAN's added thermal resistivity is typically off by a factor of 1.6, either way, where the mark was 1.5. The worst three are off by 2.5 to 3, and the conductivity itself typically by 22%. Of 21 pairs of their samples that differ clearly, 15 are in the right order. A twelfth impurity gave no result. It's much worse for dopants that give free carriers. For five in Si, 3C-SiC and GaN, the measured added resistivity is typically four times r²SCAN's, and can be far more, probably because the carriers' own scattering is left out. So these values aren't those of a crystal with that many free carriers. The change in the force constants is cut off beyond the nearest atoms, in every method alike. Against r²SCAN's own forces for a frozen sound wave, on ten dopants, that put the bonds' part of the scattering off by about 10% in the middle of the acoustic band, and by a typical factor of 1.5 (2.7 at worst) at the lowest frequencies tested, either way. Against published calculations of 12 defects, r²SCAN's added resistivity is within 40% for nine. For three shallow dopants it's about two to four times smaller than theirs, which we haven't explained."}, "results": {"r²SCAN": {"mean_conductivity_at_300_K_without_free_carriers_W_per_m_K": {"pure": 412, "1e17 per cm³": 411, "1e18 per cm³": 404, "1e19 per cm³": 355, "1e20 per cm³": 220, "1e21 per cm³": 96.6}, "defects_per_cm3_that_lower_it_by": {"a tenth": 6.5e+18, "half": 1.2e+20}, "with_1e20_defects_per_cm3": {"fall_at_300_K_percent": 47, "added_thermal_resistivity_at_300_K_m_K_per_kW": 2.1, "conductivity_at_300_K_with_part_of_the_scattering_W_per_m_K": {"the change of mass alone": 256, "the change of the bonds alone": 326}, "other_conductivities_W_per_m_K": {"across c, at 300 K": {"pure": 438, "with_defects": 225}, "along c, at 300 K": {"pure": 360, "with_defects": 210}, "at 200 K": {"pure": 898, "with_defects": 399}, "at 400 K": {"pure": 260, "with_defects": 156}, "at 600 K": {"pure": 150, "with_defects": 103}, "with boundaries that limit free paths to 20 nm, at 300 K": {"pure": 32.1, "with_defects": 25.0}, "with boundaries that limit free paths to 100 nm, at 300 K": {"pure": 93.8, "with_defects": 54.4}, "with boundaries that limit free paths to 1000 nm, at 300 K": {"pure": 233, "with_defects": 108}}, "below_which_half_of_the_heat_is_carried_by_relaxation_times_at_300_K": {"frequency_THz": {"pure": 5.1}, "free_path_nm": {"pure": 700}}, "mean_scattering_rates_of_phonons_at_300_K_per_ns": {"2 THz": {"by_the_defects": 0.15, "by_their_mass_alone": 0.094, "by_their_bonds_alone": 0.054, "in_the_pure_crystal": 1.9}, "3 THz": {"by_the_defects": 0.92, "by_their_mass_alone": 0.56, "by_their_bonds_alone": 0.27, "in_the_pure_crystal": 6.6}, "4 THz": {"by_the_defects": 4.0, "by_their_mass_alone": 2.3, "by_their_bonds_alone": 0.83, "in_the_pure_crystal": 6.6}, "6 THz": {"by_the_defects": 110, "by_their_mass_alone": 30, "by_their_bonds_alone": 4.2, "in_the_pure_crystal": 22}, "8 THz": {"by_the_defects": 120, "by_their_mass_alone": 120, "by_their_bonds_alone": 25, "in_the_pure_crystal": 30}, "12 THz": {"by_the_defects": 82, "by_their_mass_alone": 49, "by_their_bonds_alone": 51, "in_the_pure_crystal": 100}}}, "lowest_resonance": {"frequency_THz": 7.0}, "the_guest's_neighbours": [{"to": "3 C", "distance_Å": 1.88, "stretching_constant_eV_per_Å2": 8.9}, {"to": "1 C", "distance_Å": 1.9, "stretching_constant_eV_per_Å2": 8.6}], "Si's_neighbours_in_the_pure_crystal": [{"to": "4 C", "distance_Å": 1.89, "stretching_constant_eV_per_Å2": 10.0}], "principal_stiffnesses_against_moving_that_atom_alone_eV_per_Å2": {"Co": [21.4, 21.4, 21.5], "Si in the pure crystal": [25.7, 26.5, 26.5]}}, "HSE06": {"mean_conductivity_at_300_K_without_free_carriers_W_per_m_K": {"pure": 454, "1e17 per cm³": 453, "1e18 per cm³": 445, "1e19 per cm³": 390, "1e20 per cm³": 238, "1e21 per cm³": 103}, "defects_per_cm3_that_lower_it_by": {"a tenth": 6.3e+18, "half": 1.2e+20}, "with_1e20_defects_per_cm3": {"fall_at_300_K_percent": 48, "added_thermal_resistivity_at_300_K_m_K_per_kW": 2.0, "conductivity_at_300_K_with_part_of_the_scattering_W_per_m_K": {"the change of mass alone": 275, "the change of the bonds alone": 363}, "other_conductivities_W_per_m_K": {"across c, at 300 K": {"pure": 482, "with_defects": 244}, "along c, at 300 K": {"pure": 396, "with_defects": 226}, "at 200 K": {"pure": 973, "with_defects": 423}, "at 400 K": {"pure": 287, "with_defects": 169}, "at 600 K": {"pure": 165, "with_defects": 112}, "with boundaries that limit free paths to 20 nm, at 300 K": {"pure": 33.0, "with_defects": 25.8}, "with boundaries that limit free paths to 100 nm, at 300 K": {"pure": 98.2, "with_defects": 56.9}, "with boundaries that limit free paths to 1000 nm, at 300 K": {"pure": 251, "with_defects": 115}}, "below_which_half_of_the_heat_is_carried_by_relaxation_times_at_300_K": {"frequency_THz": {"pure": 5.1}, "free_path_nm": {"pure": 820}}, "mean_scattering_rates_of_phonons_at_300_K_per_ns": {"2 THz": {"by_the_defects": 0.15, "by_their_mass_alone": 0.094, "by_their_bonds_alone": 0.047, "in_the_pure_crystal": 1.8}, "3 THz": {"by_the_defects": 0.87, "by_their_mass_alone": 0.56, "by_their_bonds_alone": 0.23, "in_the_pure_crystal": 6.0}, "4 THz": {"by_the_defects": 3.7, "by_their_mass_alone": 2.3, "by_their_bonds_alone": 0.71, "in_the_pure_crystal": 5.9}, "6 THz": {"by_the_defects": 94, "by_their_mass_alone": 30, "by_their_bonds_alone": 3.5, "in_the_pure_crystal": 20}, "8 THz": {"by_the_defects": 120, "by_their_mass_alone": 110, "by_their_bonds_alone": 21, "in_the_pure_crystal": 30}, "12 THz": {"by_the_defects": 79, "by_their_mass_alone": 49, "by_their_bonds_alone": 46, "in_the_pure_crystal": 91}}}, "lowest_resonance": {"frequency_THz": 7.0}, "the_guest's_neighbours": [{"to": "4 C", "distance_Å": 1.87, "stretching_constant_eV_per_Å2": 9.2}], "Si's_neighbours_in_the_pure_crystal": [{"to": "4 C", "distance_Å": 1.88, "stretching_constant_eV_per_Å2": 10.5}], "principal_stiffnesses_against_moving_that_atom_alone_eV_per_Å2": {"Co": [22.4, 22.4, 22.5], "Si in the pure crystal": [26.4, 27.1, 27.1]}}, "PBEsol": {"mean_conductivity_at_300_K_without_free_carriers_W_per_m_K": {"pure": 415, "1e17 per cm³": 414, "1e18 per cm³": 406, "1e19 per cm³": 354, "1e20 per cm³": 212, "1e21 per cm³": 91.1}, "defects_per_cm3_that_lower_it_by": {"a tenth": 6e+18, "half": 1.1e+20}, "with_1e20_defects_per_cm3": {"fall_at_300_K_percent": 49, "added_thermal_resistivity_at_300_K_m_K_per_kW": 2.3, "conductivity_at_300_K_with_part_of_the_scattering_W_per_m_K": {"the change of mass alone": 254, "the change of the bonds alone": 317}, "other_conductivities_W_per_m_K": {"across c, at 300 K": {"pure": 440, "with_defects": 217}, "along c, at 300 K": {"pure": 363, "with_defects": 203}, "at 200 K": {"pure": 888, "with_defects": 374}, "at 400 K": {"pure": 262, "with_defects": 152}, "at 600 K": {"pure": 151, "with_defects": 101}, "with boundaries that limit free paths to 20 nm, at 300 K": {"pure": 31.6, "with_defects": 24.5}, "with boundaries that limit free paths to 100 nm, at 300 K": {"pure": 92.0, "with_defects": 52.8}, "with boundaries that limit free paths to 1000 nm, at 300 K": {"pure": 230, "with_defects": 105}}, "below_which_half_of_the_heat_is_carried_by_relaxation_times_at_300_K": {"frequency_THz": {"pure": 4.9}, "free_path_nm": {"pure": 850}}, "mean_scattering_rates_of_phonons_at_300_K_per_ns": {"2 THz": {"by_the_defects": 0.19, "by_their_mass_alone": 0.11, "by_their_bonds_alone": 0.071, "in_the_pure_crystal": 2.2}, "3 THz": {"by_the_defects": 1.1, "by_their_mass_alone": 0.66, "by_their_bonds_alone": 0.35, "in_the_pure_crystal": 6.0}, "4 THz": {"by_the_defects": 5.3, "by_their_mass_alone": 2.8, "by_their_bonds_alone": 1.1, "in_the_pure_crystal": 5.8}, "6 THz": {"by_the_defects": 170, "by_their_mass_alone": 42, "by_their_bonds_alone": 6.0, "in_the_pure_crystal": 23}, "8 THz": {"by_the_defects": 97, "by_their_mass_alone": 90, "by_their_bonds_alone": 42, "in_the_pure_crystal": 35}, "12 THz": {"by_the_defects": 86, "by_their_mass_alone": 43, "by_their_bonds_alone": 59, "in_the_pure_crystal": 100}}}, "lowest_resonance": {"frequency_THz": 6.5}, "the_guest's_neighbours": [{"to": "4 C", "distance_Å": 1.87, "stretching_constant_eV_per_Å2": 9.0}], "Si's_neighbours_in_the_pure_crystal": [{"to": "4 C", "distance_Å": 1.89, "stretching_constant_eV_per_Å2": 10.1}], "principal_stiffnesses_against_moving_that_atom_alone_eV_per_Å2": {"Co": [20.5, 20.5, 20.7], "Si in the pure crystal": [24.6, 25.3, 25.3]}}}, "agreement": "At 300 K, 1e20 of these defects per cm³ lower the mean conductivity by 47% in r²SCAN, 48% in HSE06 and 49% in PBEsol. So the methods agree closely on the added resistivity, whose largest value is 1.15 times the smallest. Beside that of the Si that it replaces, the guest's mean stiffness is 18% lower in r²SCAN, 16% lower in HSE06 and 18% lower in PBEsol. In every method the change of mass alone scatters more than that of the bonds. The lowest resonance is at 7.0 THz in r²SCAN, 7.0 THz in HSE06 and 6.5 THz in PBEsol.", "structure": {"host": {"cell_in_Å": {"r²SCAN": {"a": 3.076, "c": 10.071}, "HSE06": {"a": 3.069, "c": 10.048}, "PBEsol": {"a": 3.079, "c": 10.08}}, "sites_in_r²SCAN": [["Si", "2a", 0.0, 0.0, 0.0], ["Si", "2b", 0.3333, 0.6667, 0.25], ["C", "2a", 0.0, 0.0, 0.1874], ["C", "2b", 0.3333, 0.6667, 0.4381]], "starting_structure": "a calculated one from the Alexandria database"}, "the_guest's_place_in_r²SCAN_as_fractions_of_the_cell": [0.336, 0.668, 0.249], "nearby_atoms_in_r²SCAN_in_Å_from_the_guest_with_x_along_a_and_y_in_the_plane_of_a_and_b": [["Co", 0.0, 0.0, 0.0], ["C", -0.01, -1.78, -0.62], ["C", -1.54, 0.88, -0.62], ["C", 1.54, 0.89, -0.62], ["C", 0.0, 0.0, 1.9], ["Si", -0.01, -1.77, -2.53], ["Si", -1.53, 0.87, -2.53], ["Si", 3.08, -0.03, 0.03], ["Si", 1.52, 0.88, -2.53], ["Si", 1.52, 2.68, 0.03], ["Si", -1.53, 2.68, 0.03], ["Si", 1.55, -2.67, 0.03], ["Si", 1.55, 0.9, 2.52], ["Si", -3.09, -0.03, 0.03], ["Si", -1.57, -2.66, 0.03], ["Si", 0.0, -1.8, 2.52], ["Si", -1.56, 0.9, 2.52]]}, "notes": {"on all the methods": ["These values are for this defect alone, spread at random, with no clusters or precipitates. The higher concentrations may be far more than the crystal can dissolve.", "A charged defect comes with free carriers or with other defects that balance its charge, and their own scattering is left out, as is any heat that carriers conduct. For a shallow dopant, the free carriers can scatter more than the dopant does.", "The charge's pull on the ions is included only within the supercell. In 16 tests in r²SCAN, carrying it on to 11 Å by Coulomb's law typically raised the added resistivity by about 10% (from −4 to +21%), so it's probably a little low here, unless other charges screen that pull. The rates at the lowest frequencies typically rose by half, and at most nearly threefold, while some others fell. In 56 more tests it moved the lowest resonance by over 10% in about a tenth, and at most by a factor of two.", "Spin–orbit coupling is left out.", "In r²SCAN, the added resistivity at 1e20 per cm³ changes by 2.3% without the finest mesh of wavevectors, by relaxation times, and by 1.5% if the second neighbours' own force constants come from the strain alone.", "In the small supercell, one k-point leaves a force of up to 0.23 eV/Å in r²SCAN on the structure that was relaxed with several. So the defect feels its periodic images strongly there, and the other methods' differences from r²SCAN are less sure.", "The pure crystal's own force constants and scattering rates were calculated once beforehand, in 392 core-hours, which the runs below leave out.", "VASP prints its BRMIX warning once in a charged cell's first, rough run, since that starts from neutral atoms' density. That one is harmless."]}, "run_times": ["r²SCAN relaxation in VASP, 2 runs (72 to 256 atoms): 378 to 2,017 s each on 32 vCPUs (AMD EPYC).", "r²SCAN relaxation in VASP (72 atoms): 146 s on 16 vCPUs (AMD EPYC).", "r²SCAN force constants in VASP (72 atoms): 1,654 s on 16 vCPUs (AMD EPYC).", "the change in the force constants, and the supercell's stability, 4 runs: 2 to 3 s each on 4 vCPUs (AMD EPYC, Intel Xeon).", "r²SCAN force constants in VASP, 3 runs (256 atoms): 2,212 to 3,847 s each on 32 vCPUs (AMD EPYC, Intel Xeon).", "the T-matrix, and the Boltzmann equation in phono3py, 3 runs: 256 to 323 s each on 16 vCPUs (AMD EPYC, Intel Xeon).", "the scattering's phase shifts, for any resonances, 3 runs: 53 to 96 s each on 16 vCPUs (AMD EPYC).", "HSE06 relaxation in VASP (72 atoms): 646 s on 16 vCPUs (AMD EPYC).", "HSE06 force constants in VASP (72 atoms): 3,544 s on 16 vCPUs (AMD EPYC).", "PBEsol relaxation in VASP (72 atoms): 88 s on 16 vCPUs (AMD EPYC).", "PBEsol force constants in VASP (72 atoms): 468 s on 16 vCPUs (AMD EPYC)."]}